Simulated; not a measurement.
{"material": "amorphous SiO₂/largely crystalline HfO₂ with an oxide layer of 75% Y and 25% Ti", "family": "dipole layers between amorphous silica and largely crystalline hafnia", "design": {"dopant": "Ti", "codopant": "Y", "share": 75}, "added_cations_1e14_per_cm2": {"Ti": 1.81, "Y": 5.44}, "method": "Learned potentials made this structure. NEP89 quenched the two films, and PET-MAD relaxed them, and then, with every mass set to 25 u, melted the middle of the stack at 5000 K, held it at 3200 K for 4.5 ps, cooled it to 1400 K in 9 ps and then to 100 K, and relaxed it. r²SCAN at 500 eV (PAW, Γ point, dipole correction) then relaxed it for up to 12 steps, towards 0.12 eV/Å. Atoms tagged 0 stayed where the potentials put them, and those tagged 2 moved as one body. The undoped stacks' and crystalline oxides' values were calculated beforehand in the DFT code, with the same PAW files. A threshold shift is the vacuum step of a blank, which is the same stack with a layer of HfO₂, less this stack's.", "check_against_measurements": "This method missed its check: for six elements, differences between mean shifts were 0.32 V off, where 0.25 was allowed and predicting no change gives 0.44. That supports a large change's direction, and not its size. The other quantities are unchecked. Measured with Ti alone, in other stacks: about +0.25 V for 1 nm of its oxide (Maeng et al., Applied Physics Letters 96, 082905, 2010). Measured with Y alone, in other stacks: −0.14 V for 0.1 nm of its oxide, and −0.22 V for 0.7 nm (Zheng et al., IEEE Transactions on Electron Devices, 2022).", "limits": "There is no silicon channel, gate metal or fixed charge, and the layer was put at the interface by hand. The potentials have no explicit long-range electrostatics. PET-MAD's energies favour large dipoles more than r²SCAN's do, so it probably exaggerates differences between layers. The slab's free faces can set its gap. The melt's height is fixed by an assumed volume for each oxide, which the added thickness mostly repeats.", "note": "This is one small glass. Its step scatters from glass to glass by 0.6 to 1.2 V, depending on the layer, so only the mean of many is a prediction. A state's shares are as the DFT code divides it among the atoms, and another division would give other shares.", "zero_of_the_shifts": "The blank only adds HfO₂ to HfO₂, which should shift nothing, yet its vacuum step lies 0.26 ± 0.05 V from that of the stack with no layer, for an unknown cause. So the zero of these shifts is unsure by about that much, and those from the blank were mostly more negative than the measured ones. This layer's mean shift is negative from the blank and positive from the stack with no layer, so the calculation doesn't show which way it moves a threshold.", "threshold_shift_of_all_cells_V": {"mean": -0.217, "standard_error": 0.07, "cells": 128, "mean_from_the_stack_with_no_layer": 0.047}, "r2SCAN": {"vacuum_step_hafnia_less_silica_eV": -1.447, "slab_gap_eV": 3.083, "highest_filled_state_shares": {"O": 0.94, "Si": 0.0, "Hf": 0.04, "Ti": 0.0, "Y": 0.01}, "lowest_empty_state_shares": {"O": 0.2, "Si": 0.0, "Hf": 0.04, "Ti": 0.75, "Y": 0.01}, "threshold_shift_V": -0.138, "largest_force_left_eV_per_angstrom": 0.087, "dopants": {"Ti": {"effective_coordination_number": 4.84, "oxygen_bond_angstrom": 1.925, "share_of_its_oxygens_on_Si": 0.27, "share_of_its_oxygens_on_Hf": 0.55}, "Y": {"effective_coordination_number": 4.96, "oxygen_bond_angstrom": 2.257, "share_of_its_oxygens_on_Si": 0.43, "share_of_its_oxygens_on_Hf": 0.52}}, "Si_O_Si_bridges": 43, "oxygens_on_one_Si": 10, "O_O_bonds": 0}, "structure_from_the_learned_potentials": {"cell_angstrom": [10.5, 10.5, 29.0], "elements": "O O Si O O O O Si O O O Si O O O Si O Si Si O O O O O O O Si O Si Si O O O Si O O Si O Si O Si O O O O Si O O Si O Si O O O O Si O O Si O O Si Si O O Si Si O Si Si O O O Hf O Hf O Hf Hf Hf Hf Hf O O O O O Hf O O O O O O O Hf O Hf O Hf O Hf O O Hf O Hf O Hf O O O Hf O O O O Hf O O O O O Hf O Hf Hf O O O Hf O Hf O O O O Hf O Hf O O O O O O O O Ti Y O O Y O O Y O Y O O O O Y Y Ti", "tags": "011101100111100111110100110110010101000001100110000011000111101100001101111222121222221211121211222122211122121111222122121211211211111122222121111111111111111111111", "positions_angstrom": [[8.967, 6.445, 8.153], [10.157, 0.38, 12.637], [1.77, 3.318, 11.618], [4.905, 7.018, 9.535], [9.405, 0.626, 8.04], [9.547, 6.461, 12.171], [9.288, 4.736, 10.266], [9.169, 3.607, 6.284], [5.308, 5.463, 5.326], [7.114, 4.807, 14.673], [8.52, 8.897, 12.496], [8.275, 7.436, 11.887], [3.826, 7.868, 11.733], [7.286, 8.563, 7.917], [1.901, 3.538, 7.566], [0.986, 0.365, 11.729], [8.561, 0.205, 10.595], [2.067, 4.374, 8.901], [9.685, 10.384, 9.446], [3.145, 9.251, 9.655], [4.008, 9.13, 7.406], [3.642, 4.746, 9.161], [6.119, 5.39, 7.758], [0.86, 5.498, 8.827], [3.724, 9.29, 13.954], [0.834, 4.475, 15.379], [3.455, 10.267, 8.402], [6.327, 1.746, 10.607], [4.391, 8.364, 10.305], [6.698, 5.622, 6.206], [3.082, 10.198, 5.244], [0.598, 0.278, 10.143], [2.336, 0.606, 7.578], [8.657, 10.48, 12.223], [7.866, 4.524, 5.859], [1.654, 1.791, 12.062], [9.377, 0.523, 6.413], [7.292, 7.122, 5.851], [1.704, 3.716, 5.964], [3.676, 7.601, 5.111], [1.979, 0.696, 5.983], [1.885, 9.635, 12.178], [7.044, 6.866, 12.74], [3.804, 6.419, 7.29], [4.608, 0.813, 8.924], [4.242, 3.954, 13.284], [5.615, 9.454, 10.435], [8.884, 2.026, 5.96], [8.414, 7.812, 8.828], [9.402, 3.874, 7.87], [4.685, 5.792, 8.482], [0.396, 0.261, 5.835], [1.67, 3.318, 10.031], [3.587, 4.465, 14.663], [2.661, 4.949, 5.401], [9.754, 5.168, 8.774], [0.123, 4.007, 5.602], [0.677, 4.358, 12.19], [6.31, 5.879, 13.736], [5.053, 2.568, 13.591], [7.87, 7.449, 10.318], [7.172, 8.71, 6.283], [9.675, 4.864, 11.847], [4.35, 0.654, 11.876], [8.358, 9.813, 5.914], [4.127, 9.036, 5.79], [3.829, 6.07, 5.708], [2.122, 2.226, 5.407], [2.81, 8.483, 12.843], [5.242, 0.583, 10.469], [5.762, 9.239, 5.617], [9.678, 8.801, 9.072], [3.99, 6.773, 19.392], [3.659, 3.049, 18.771], [5.043, 9.27, 17.902], [3.844, 9.417, 22.355], [0.342, 5.536, 23.835], [2.091, 1.58, 23.458], [0.398, 0.174, 16.525], [7.339, 4.173, 22.365], [5.721, 5.652, 19.548], [2.092, 6.832, 23.463], [9.082, 5.583, 21.883], [7.344, 7.981, 23.889], [9.08, 0.332, 21.872], [0.342, 7.978, 23.885], [9.237, 7.252, 18.432], [0.342, 4.17, 22.36], [7.355, 9.602, 20.224], [5.406, 0.309, 15.006], [1.014, 2.174, 16.995], [5.595, 8.302, 22.074], [4.15, 1.272, 19.422], [2.091, 5.582, 21.879], [9.148, 4.384, 17.958], [3.155, 8.304, 18.26], [7.339, 2.728, 23.887], [7.341, 9.419, 22.355], [9.088, 3.056, 22.071], [8.862, 5.813, 19.699], [9.091, 8.302, 22.071], [0.341, 9.418, 22.356], [7.336, 0.286, 23.829], [9.409, 10.099, 17.732], [9.034, 8.068, 16.686], [0.318, 9.984, 20.211], [9.087, 1.582, 23.457], [5.59, 3.056, 22.073], [2.156, 0.331, 19.794], [5.593, 5.585, 21.881], [7.656, 0.865, 13.148], [9.479, 6.454, 15.632], [0.332, 3.333, 18.569], [2.647, 1.455, 14.588], [3.843, 0.283, 23.828], [2.093, 3.053, 22.068], [0.342, 2.726, 23.88], [8.978, 0.158, 19.645], [5.589, 0.333, 21.869], [3.842, 7.977, 23.885], [7.507, 4.21, 20.064], [2.092, 8.303, 22.071], [7.422, 9.022, 15.951], [5.593, 6.832, 23.468], [9.625, 1.109, 15.413], [2.269, 3.088, 15.629], [5.59, 1.579, 23.458], [6.997, 1.171, 18.755], [3.699, 9.448, 20.196], [0.334, 0.285, 23.828], [5.564, 10.316, 19.506], [5.659, 3.658, 18.531], [2.202, 5.773, 19.789], [2.09, 4.486, 18.212], [1.52, 7.363, 18.953], [1.781, 2.25, 19.552], [7.338, 5.536, 23.845], [9.09, 6.833, 23.467], [3.838, 2.725, 23.887], [3.842, 4.169, 22.362], [2.089, 0.33, 21.875], [0.294, 4.716, 20.162], [3.842, 5.535, 23.837], [7.212, 6.767, 20.121], [1.96, 7.327, 13.513], [3.847, 4.4, 20.256], [5.38, 6.611, 14.798], [8.696, 3.956, 12.731], [4.146, 0.692, 13.751], [6.894, 2.788, 12.306], [6.09, 6.057, 17.647], [0.311, 8.755, 15.918], [5.154, 8.591, 15.673], [5.474, 4.872, 12.707], [2.043, 10.094, 17.926], [7.534, 0.696, 15.534], [3.202, 3.855, 12.087], [5.542, 4.55, 16.298], [9.322, 2.095, 19.207], [3.182, 7.6, 16.447], [3.875, 3.031, 16.8], [7.4, 2.919, 16.614], [9.116, 4.348, 15.542], [1.339, 6.736, 15.376], [7.494, 2.949, 18.491]]}, "structure_after_r2SCAN": {"cell_angstrom": [10.5, 10.5, 29.0], "elements": "O O Si O O O O Si O O O Si O O O Si O Si Si O O O O O O O Si O Si Si O O O Si O O Si O Si O Si O O O O Si O O Si O Si O O O O Si O O Si O O Si Si O O Si Si O Si Si O O O Hf O Hf O Hf Hf Hf Hf Hf O O O O O Hf O O O O O O O Hf O Hf O Hf O Hf O O Hf O Hf O Hf O O O Hf O O O O Hf O O O O O Hf O Hf Hf O O O Hf O Hf O O O O Hf O Hf O O O O O O O O Ti Y O O Y O O Y O Y O O O O Y Y Ti", "tags": "011101100111100111110100110110010101000001100110000011000111101100001101111222121222221211121211222122211122121111222122121211211211111122222121111111111111111111111", "positions_angstrom": [[8.967, 6.445, 8.153], [10.126, 0.317, 12.626], [1.744, 3.275, 11.57], [4.916, 7.024, 9.522], [9.405, 0.626, 8.04], [9.559, 6.456, 12.163], [9.282, 4.728, 10.266], [9.169, 3.607, 6.284], [5.308, 5.463, 5.326], [7.012, 4.747, 14.617], [8.464, 8.864, 12.515], [8.266, 7.407, 11.88], [3.819, 7.843, 11.712], [7.286, 8.563, 7.917], [1.901, 3.538, 7.566], [0.954, 0.328, 11.716], [8.539, 0.162, 10.584], [2.062, 4.372, 8.898], [9.672, 10.372, 9.436], [3.149, 9.249, 9.65], [4.008, 9.13, 7.406], [3.635, 4.749, 9.163], [6.119, 5.39, 7.758], [0.86, 5.498, 8.827], [3.678, 9.245, 13.925], [0.731, 4.433, 15.294], [3.455, 10.267, 8.402], [6.319, 1.74, 10.618], [4.396, 8.362, 10.296], [6.698, 5.622, 6.206], [3.082, 10.198, 5.244], [0.581, 0.262, 10.132], [2.336, 0.606, 7.578], [8.622, 10.439, 12.211], [7.866, 4.524, 5.859], [1.588, 1.766, 12.05], [9.377, 0.523, 6.413], [7.292, 7.122, 5.851], [1.704, 3.716, 5.964], [3.676, 7.601, 5.111], [1.979, 0.696, 5.983], [1.854, 9.596, 12.149], [7.045, 6.784, 12.704], [3.804, 6.419, 7.29], [4.608, 0.813, 8.924], [4.212, 3.888, 13.219], [5.616, 9.454, 10.44], [8.884, 2.026, 5.96], [8.414, 7.812, 8.828], [9.402, 3.874, 7.87], [4.685, 5.792, 8.482], [0.396, 0.261, 5.835], [1.644, 3.28, 9.988], [3.516, 4.382, 14.584], [2.661, 4.949, 5.401], [9.754, 5.168, 8.774], [0.123, 4.007, 5.602], [0.693, 4.352, 12.15], [6.236, 5.84, 13.679], [5.044, 2.527, 13.569], [7.871, 7.442, 10.314], [7.172, 8.71, 6.283], [9.686, 4.86, 11.84], [4.308, 0.634, 11.846], [8.358, 9.813, 5.914], [4.127, 9.036, 5.79], [3.829, 6.07, 5.708], [2.122, 2.226, 5.407], [2.779, 8.438, 12.808], [5.234, 0.578, 10.463], [5.762, 9.239, 5.617], [9.682, 8.792, 9.06], [3.822, 6.736, 19.374], [3.504, 2.992, 18.696], [4.899, 9.228, 17.853], [3.67, 9.373, 22.284], [0.169, 5.492, 23.763], [1.917, 1.536, 23.387], [0.287, 0.123, 16.471], [7.166, 4.129, 22.294], [5.541, 5.586, 19.465], [1.919, 6.789, 23.392], [8.908, 5.539, 21.812], [7.17, 7.937, 23.818], [8.906, 0.288, 21.8], [0.168, 7.934, 23.814], [9.081, 7.214, 18.384], [0.168, 4.126, 22.289], [7.196, 9.558, 20.158], [5.342, 0.261, 14.984], [0.903, 2.133, 16.916], [5.421, 8.258, 22.003], [3.984, 1.221, 19.356], [1.917, 5.538, 21.808], [9.001, 4.344, 17.887], [3.016, 8.249, 18.209], [7.166, 2.684, 23.816], [7.168, 9.375, 22.284], [8.915, 3.012, 22.0], [8.702, 5.754, 19.624], [8.917, 8.259, 22.0], [0.167, 9.374, 22.285], [7.163, 0.242, 23.758], [9.278, 10.059, 17.663], [8.937, 8.023, 16.632], [0.151, 9.936, 20.146], [8.914, 1.538, 23.386], [5.416, 3.012, 22.002], [1.995, 0.29, 19.733], [5.42, 5.541, 21.81], [7.618, 0.829, 13.127], [9.379, 6.405, 15.586], [0.188, 3.293, 18.484], [2.591, 1.391, 14.525], [3.67, 0.239, 23.757], [1.92, 3.009, 21.997], [0.168, 2.682, 23.809], [8.821, 0.112, 19.576], [5.415, 0.289, 21.798], [3.669, 7.933, 23.814], [7.342, 4.148, 19.993], [1.918, 8.259, 22.0], [7.314, 8.955, 15.919], [5.42, 6.788, 23.396], [9.524, 1.073, 15.361], [2.149, 3.028, 15.526], [5.416, 1.535, 23.387], [6.838, 1.127, 18.71], [3.536, 9.403, 20.136], [0.16, 0.241, 23.756], [5.405, 10.271, 19.454], [5.514, 3.587, 18.451], [2.037, 5.725, 19.715], [1.935, 4.449, 18.139], [1.363, 7.303, 18.856], [1.618, 2.199, 19.472], [7.165, 5.492, 23.774], [8.917, 6.789, 23.396], [3.665, 2.681, 23.816], [3.668, 4.125, 22.29], [1.915, 0.286, 21.804], [0.134, 4.653, 20.094], [3.668, 5.491, 23.766], [7.042, 6.686, 20.018], [1.915, 7.278, 13.457], [3.68, 4.341, 20.184], [5.29, 6.576, 14.716], [8.718, 3.958, 12.749], [4.103, 0.643, 13.714], [6.912, 2.768, 12.311], [5.821, 6.008, 17.555], [0.208, 8.712, 15.853], [5.064, 8.526, 15.65], [5.42, 4.836, 12.639], [1.894, 10.04, 17.876], [7.445, 0.642, 15.527], [3.202, 3.761, 12.007], [5.413, 4.449, 16.217], [9.179, 2.043, 19.12], [3.061, 7.557, 16.395], [3.713, 2.984, 16.732], [7.283, 2.841, 16.549], [9.02, 4.302, 15.45], [1.237, 6.704, 15.31], [7.354, 2.89, 18.427]]}, "run_times": ["melt and quench of 2 cells with the learned potential PET-MAD, 64 runs (165 atoms): 2,120 to 9,281 s each on 4 vCPUs (AMD EPYC, Intel Xeon).", "r²SCAN relaxation, 128 runs (165 atoms): 113 to 1,138 s each on 16 vCPUs (AMD EPYC, Intel Xeon).", "HSE06 single point, 4 runs (165 atoms): 720 to 931 s each on 16 vCPUs (Intel Xeon)."]}